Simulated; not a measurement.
{"formula": "CsSbS2", "space_group": "P2_1/c", "property": "relaxed structure and ground state", "method": {"name": "optB86b-vdW", "program": "VASP 6.6.1", "in_general": "The crystal is relaxed with density functional theory in VASP, a plane-wave PAW code, using optB86b-vdW, a nonlocal van der Waals functional, with spin. DFT starts from a learned potential's guess (PET-MAD or PET-OMat) where that lies near the starting structure, and from the starting structure too where the guess goes far. A few collinear magnetic orders are tried wherever a moment survives, and the relaxation keeps the starting symmetry unless such an order lowers it. All this is at 0 K, for perfectly ordered crystals, without zero-point energy, spin–orbit coupling or a Hubbard U. VASP gives the energies, forces and stresses, and our own optimiser moves the atoms and the cell, with the stress corrected for the finite cutoff."}, "values": {"volume_Å3_per_atom": 32.06, "density_g_per_cm3": 4.13, "formation_energy_eV_per_atom": -0.818, "band_gap_eV": 1.74, "least_direct_gap_eV": 1.97, "magnetic_order": "none"}, "structure": {"cell": {"a": 7.513, "b": 9.754, "c": 7.17, "beta": 102.51}, "sites": [["Cs", "4e", 0.1542, 0.0662, 0.2893], ["Sb", "4e", 0.4095, 0.6678, 0.3637], ["S", "4e", 0.1831, 0.7458, 0.5451], ["S", "4e", 0.3203, 0.0695, 0.7999]], "relaxed_in": "optB86b-vdW", "starting_structure": "a measured one from the Crystallography Open Database", "before_relaxation": {"space_group": "P2_1/c", "cell": {"a": 7.715, "b": 9.784, "c": 7.059, "beta": 101.44}, "sites": [["Cs", "4e", 0.1556, 0.0738, 0.2877], ["Sb", "4e", 0.3987, 0.6651, 0.3505], ["S", "4e", 0.1885, 0.7451, 0.5447], ["S", "4e", 0.3118, 0.0662, 0.8022]]}}, "measured": ["Measured at an unlisted temperature: a = 7.715 Å, b = 9.784 Å, c = 7.059 Å and β = 101.44° (Doklady Akademii Nauk SSSR 251, 603, 1980; COD 1530125). The relaxed volume is 1.8% smaller. In the measured cell, the relaxed fractional coordinates put every atom within 0.12 Å of its measured place."], "notes_on_the_results": {"notes": ["Relaxed CsSbS₂: space group P2_1/c, 16 atoms in the primitive cell, 32.06 Å³ per atom, 4.13 g/cm³", "Neighbours: Cs has 9 S at 3.53 to 4.34 Å and 3 Sb (1 at 3.81, 1 at 4.25 and 1 at 4.32 Å) [1 more S at 5.20 Å]. Sb has 4 S at 2.43 to 2.96 Å [SbS₄, with angles of 88 to 176°]. S1 has 2 Sb at 2.47 and 2.67 Å (99° apart) and 4 Cs at 3.53 to 3.61 Å. S2 has 2 Sb at 2.43 and 2.96 Å (92° apart) and 5 Cs at 3.60 to 4.34 Å. The shortest Sb–Sb distance is 3.90 Å.", "Formation energy: −0.818 eV per atom, from bcc Cs (space group Im-3m), rhombohedral Sb (space group R-3m) and orthorhombic S₈ (space group Fddd).", "Magnetism: no moments survive from a start with parallel spins.", "Band gap (optB86b-vdW): 1.74 eV, indirect, from a point near k = (0.04, 0, 0.35) to a point near k = (0.33, 0, 0). The least direct gap is 1.97 eV, at a point near k = (0.29, 0.21, 0.04). Here k is in the reciprocal axes of the conventional cell."]}, "run_times": {"this_calculation": ["VASP, optB86b-vdW single point, 2 runs (16 atoms): 46 s (12 k-points, spin-polarised, light settings) and 3.0 min (40 k-points) on 32 vCPUs (AMD EPYC).", "The learned potential PET-OMat, finite-difference Hessian to precondition DFT's relaxation (16 atoms): 11 s on 4 vCPUs (AMD EPYC).", "VASP, optB86b-vdW relaxation (16 atoms, 12 k-points, 6 steps): 4.8 min on 32 vCPUs (AMD EPYC).", "VASP, optB86b-vdW single point with band energies (16 atoms, 20 k-points, bands at 152 k-points): 8.5 min on 32 vCPUs (AMD EPYC).", "Together these used 9.1 vCPU-hours."]}}